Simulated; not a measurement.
{"fragment": "SiH2Cl", "formula": "SiH2Cl", "covered_by": "Si*, 18 in the cell, or 16.1 a nm²", "face": "CoSi₂(111)", "about": "Part of a network of reactions for the thermal atomic layer deposition of CoSi2 on itself. The slab was cut from the crystal at rev-vdW-DF2's lattice (a = 5.349 Å), and is 10.7 Å thick, with its lowest 50% of atoms held and Si outermost. In rev-vdW-DF2 it had the lowest surface energy of 18 endings of 9 low-index faces that aren't polar, each in its smallest cell, at chemical potentials midway between those of the film's equilibria with its two neighbouring solids. In rev-vdW-DF2's tests of this slab with Cl, CO and an adatom, a finer k-mesh than the energies' moved an energy of adsorption by up to 0.02 eV (1.6%), a wider cell (where the site was the same) by 0.01 eV (1.2%), and more held layers by 0.09 eV (7.5%), where the percentages are of those energies' mean size.", "method": "Plane-wave PAW DFT in our DFT code. rev-vdW-DF2 made the structures and vibrations, from starts that learned potentials proposed, and r²SCAN+rVV10, optB88-vdW and RPBE are single points on those structures. optB88-vdW is close kin to rev-vdW-DF2, so their agreement shows little. RPBE has no dispersion, so it binds large fragments too weakly, to the slab and to each other. A star marks what is adsorbed. Energies are electronic, with no zero-point energy unless they say so. PET-MAD ran with D3 dispersion. The slab is Co36Si72, with its lowest 54 atoms held, in a cell of 1.12 nm² by 30 Å, with a dipole correction. Its k-mesh is 2×2 shifted for structures and 3×3 shifted for energies, which are extrapolated from a Gaussian smearing of 0.2 eV. Each energy had a search for lower electronic states. rev-vdW-DF2's also tested for a magnet, and the other methods have spin only where it found one. In a bond or a structure the slab's atoms are marked (s) and the layer's (l), and z is from the slab's highest atom under the layer alone. Atoms count as bonded within 1.22 times the sum of their covalent radii plus 0.1 Å, and hollows of different stacking aren't told apart. Wavenumbers are with the slab held still, so by the reduced mass the stretch of a bond to one of its atoms is too low, by up to about half where that atom is much the lighter. The layer is held still too, so the stretch of a heavy atom's bond to one of its light atoms can be several times too low. The layer serves as the surface. Its atoms stay near their places in the lowest arrangement found in which all touch the slab, and none of the slab's moves by over about 1.8 Å. Each energy is taken against that layer alone. Whatever the equation names is added to the whole layer. Whether such a layer would form, or last at a process's temperature, isn't tested here.", "the_layer_alone_in_rev-vdW-DF2": {"copies_by_their_bonds": {"Si to 1 Si": 9, "Si to 1 Co and 3 Si": 9}, "contacts_of_bonding_length_between_copies": {"Si–Si": 27}}, "known_errors": ["Against 9 binding energies of H, O and small molecules on Ru, Rh and Ir, derived from measurements, the mean absolute error was 0.33 eV (29% of the mean size) in rev-vdW-DF2, 0.49 (43%) in r²SCAN+rVV10, 0.33 (29%) in optB88-vdW and 0.29 (25%) in RPBE. In rev-vdW-DF2, all of them were too strong. RPBE's error is mostly that of NH₃ and two alkanes, which it binds too weakly or not at all. In rev-vdW-DF2, 7 differences between them of over 0.2 eV (0.61 on average) were 25% off, and 100% had the right sign. So rev-vdW-DF2 missed our pass mark (0.2 eV and 25%, with differences under 50% off and 85% right in sign). Trends between faces are barely tested. No measured case had a halogen, a precursor or a large ligand, or was on Mo or a compound.", "That check is of clean faces. Among spectators only two values were checked, water's binding among O on Ru and CO's barrier to burning among O on Rh (with 0.44 of a layer, against the measured 0.5), and the mean absolute error was 0.18 eV (20% of the mean size) in rev-vdW-DF2, 0.33 (37%) in r²SCAN+rVV10, 0.18 (21%) in optB88-vdW and 0.27 (30%) in RPBE. These are too few for a pass.", "A lower arrangement may exist. A fragment that is no step's reactant has seldom had such a start.", "Of 161 random states and tops on covered faces, a search twice as long from another seed found one lower by over 0.1 eV for 29 (18%), by 1.12 eV at most, and only a higher one for 25. It found one for 1 of the 2 that had none.", "In 14 random cases with no spin in the narrower cells, VASP's r²SCAN+rVV10 gave the saddles' heights over their two ends within 0.008 eV of this program's on average (1.0% of their mean size), and 0.04 eV at worst."], "search": "The learned potential PET-MAD relaxed 40 starts, and then 16 changes to the lowest. Another learned potential relaxed the lowest again, with more starts. DFT relaxed 3 of the proposed structures.", "reaction": "SiH4(g) + HCl(g) → SiH2Cl* + 1.5 H2(g)", "its_energy_eV": {"covered": {"rev-vdW-DF2": -1.49, "r²SCAN+rVV10": -1.62, "optB88-vdW": -1.56, "RPBE": -0.95, "range": "0.67 eV, 48% of their mean size (0.13 eV without RPBE)", "signs": "agree"}, "clean": {"rev-vdW-DF2": -1.74, "r²SCAN+rVV10": -1.89, "optB88-vdW": -1.72, "RPBE": -1.1}}, "rise_from_the_clean_face_eV": {"rev-vdW-DF2": 0.25, "r²SCAN+rVV10": 0.27, "optB88-vdW": 0.16, "RPBE": 0.14, "range": "0.13 eV, 63% of their mean size (0.11 eV without RPBE)", "signs": "agree"}, "in_rev-vdW-DF2": {"bonded": "Si to 1 Si", "bonded_on_the_clean_face": "Si to 1 Co and 1 Si", "bonds_to_the_slab_Å": {"Si1–Si(l)": [2.36]}, "own_bonds_Å": {"Si1–H2": 1.49, "Si1–H3": 1.49, "Si1–Cl4": 2.08}, "bader_charge_e": 0.04, "bader_charges_e": {"Si1": 2.05, "H2": -0.63, "H3": -0.63, "Cl4": -0.75}, "work_function_eV": {"the_layer_alone": 5.13, "with_it": 5.07}, "wavenumbers_cm-1": "19 39 52 104 283 433 509 650 750 882 2144 2164", "structure_Å": "Si1 0.00 0.00 4.90; H2 1.22 0.72 5.37; H3 -1.24 0.70 5.35; Cl4 0.02 -1.90 5.74; Si(l) 0.01 -0.17 2.55"}, "run_times": ["a search for a fragment's layers with the learned potential PET-MAD (134 atoms): 4,875 s on 16 vCPUs (AMD EPYC).", "anneals by molecular dynamics, and relaxations with a learned potential, and not DFT (126 atoms): 145 s on one shared H100.", "relaxations with a learned potential, and not DFT, 2 runs (126 to 130 atoms): 2 to 11 s each on one shared H100.", "rev-vdW-DF2 relaxation of a slab in our DFT code, 6 runs (126 to 130 atoms): 55 to 271 s each on 16 vCPUs (AMD EPYC, Intel Xeon).", "rev-vdW-DF2 single point on a slab in our DFT code, with a search for lower electronic states, 4 runs (126 to 130 atoms): 33 to 1,036 s each on 16 vCPUs (AMD EPYC, Intel Xeon).", "a search for a fragment's poses with the learned potential PET-MAD (130 atoms): 261 s on 16 vCPUs (Intel Xeon).", "r²SCAN+rVV10 single point on a slab in our DFT code, with a search for lower electronic states, 2 runs (126 to 130 atoms): 188 to 220 s each on 16 vCPUs (AMD EPYC).", "optB88-vdW single point on a slab in our DFT code, with a search for lower electronic states, 2 runs (126 to 130 atoms): 64 to 225 s each on 16 vCPUs (AMD EPYC, Intel Xeon).", "RPBE single point on a slab in our DFT code, with a search for lower electronic states, 2 runs (126 to 130 atoms): 49 to 60 s each on 16 vCPUs (AMD EPYC).", "rev-vdW-DF2 force constants of an adsorbate by finite differences in our DFT code (130 atoms): 759 s on 16 vCPUs (Intel Xeon)."]}